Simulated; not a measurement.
{"series": "Core levels after adsorption of the compounds MMe3 on amorphous Al₂O₃ with 7.2 F per nm²", "what_changes": "the central atom M", "about": "These values are gathered from the members' own records, and the series may have further members that aren't given here. A pair of members is compared in the methods that have both. The methods disagree on it if two put it in opposite orders, each by more than any stated margin, and it's otherwise too close to tell if one is within that margin. Signs are counted likewise. A percentage is null where the mean size is within the margin. Agreement between methods doesn't show that they're right.", "quantities": [{"quantity": "shift of the named atom's line from the free molecule's, in eV", "methods_and_checks": ["Plane-wave PAW DFT in VASP 6.6.1, as the difference of total energies with and without a core hole, corrected on a surface for the hole's periodic images. Each functional takes the same structure, which r²SCAN+rVV10 in our DFT code relaxed, mostly from a learned potential's proposal. Each element's binding energies are tied to one measured line, so the functionals' agreement on their size shows little, and it's their changes between members that test them. The runs have a frozen core, and on our test molecules r²SCAN's 2p shifts of Al, Si, P and S were on average 6 to 7% larger than all-electron PySCF's, by up to 0.6 eV, and some metals' were off by as large a share or more. A small shift whose initial- and final-state parts nearly cancel can be off by a larger one. A member with unlike atoms of an element gives the sort that its note names. Unless the quantity names an element, that atom can be of another element from one member to the next, as the one that binds comes first. Outside metals each face has its own zero, its vacuum level, so a change of binding energy between faces includes that of their potentials, and spectra wouldn't show it as it stands. Members can differ in their site and coverage, and their own records have the known errors."], "members": [{"member": "AlMe3", "note": "2p3/2 of Al in AlMe3, bonded to 2 C, and to F of the surface; counted from free AlMe3's Al bonded to 3 C; its own record has a doubt; its sort is unchecked against measurements", "r²SCAN": 1.32, "HSE06": 1.39, "PBEsol": 1.19}, {"member": "GaMe3", "note": "2p3/2 of Ga in GaMe3, bonded to 3 C, and to O of the surface; counted from free GaMe3's Ga bonded to 3 C; its sort is unchecked against measurements", "r²SCAN": 0.9, "HSE06": 0.96, "PBEsol": 0.8}, {"member": "InMe3", "note": "3d5/2 of In in InMe3, bonded to 3 C, and to F of the surface; counted from free InMe3's In bonded to 3 C; its sort is unchecked against measurements", "r²SCAN": 1.6, "HSE06": 1.64, "PBEsol": 1.45}], "agreement": {"margin": 0.1, "all methods": {"on_each_member's_sign": {"agree": 3, "disagree": 0}, "on_each_pair's_order": {"agree": 3, "disagree": 0}}, "HSE06 against r²SCAN": {"on_each_member's_sign": {"agree": 3, "disagree": 0}, "on_each_pair's_order": {"agree": 3, "disagree": 0}, "mean_difference": 0.0567, "mean_absolute_difference_as_percent_of_the_mean_size": 4.5, "mean_absolute_difference_in_changes_between_members_as_percent_of_their_mean_size": 4.3}, "PBEsol against r²SCAN": {"on_each_member's_sign": {"agree": 3, "disagree": 0}, "on_each_pair's_order": {"agree": 3, "disagree": 0}, "mean_difference": -0.127, "mean_absolute_difference_as_percent_of_the_mean_size": 9.9, "mean_absolute_difference_in_changes_between_members_as_percent_of_their_mean_size": 7.1}}}, {"quantity": "C 1s binding energy from the clean face's vacuum level, in eV", "methods_and_checks": ["Plane-wave PAW DFT in VASP 6.6.1, as the difference of total energies with and without a core hole, corrected on a surface for the hole's periodic images. Each functional takes the same structure, which r²SCAN+rVV10 in our DFT code relaxed, mostly from a learned potential's proposal. Each element's binding energies are tied to one measured line, so the functionals' agreement on their size shows little, and it's their changes between members that test them. The runs have a frozen core, and on our test molecules r²SCAN's 2p shifts of Al, Si, P and S were on average 6 to 7% larger than all-electron PySCF's, by up to 0.6 eV, and some metals' were off by as large a share or more. A small shift whose initial- and final-state parts nearly cancel can be off by a larger one. A member with unlike atoms of an element gives the sort that its note names. Unless the quantity names an element, that atom can be of another element from one member to the next, as the one that binds comes first. Outside metals each face has its own zero, its vacuum level, so a change of binding energy between faces includes that of their potentials, and spectra wouldn't show it as it stands. Members can differ in their site and coverage, and their own records have the known errors."], "members": [{"member": "AlMe3", "note": "1s of C in AlMe3, bonded to 3 H, and to Al of the surface; its own record has a doubt; its sort is unchecked against measurements", "r²SCAN": 290.55, "HSE06": 290.61, "PBEsol": 290.56}, {"member": "GaMe3", "note": "1s of C in GaMe3, bonded to 3 H and Ga, and to Al of the surface; its sort is unchecked against measurements", "r²SCAN": 290.71, "HSE06": 290.77, "PBEsol": 290.74}, {"member": "InMe3", "note": "1s of C in InMe3, bonded to 3 H and In, and to Al of the surface; its sort is unchecked against measurements", "r²SCAN": 290.42, "HSE06": 290.5, "PBEsol": 290.46}], "agreement": {"margin": 0.1, "all methods": {"on_each_member's_sign": {"agree": 3, "disagree": 0}, "on_each_pair's_order": {"agree": 2, "disagree": 0, "too_close_to_tell": 1}}, "HSE06 against r²SCAN": {"on_each_member's_sign": {"agree": 3, "disagree": 0}, "on_each_pair's_order": {"agree": 3, "disagree": 0}, "mean_difference": 0.0667, "mean_absolute_difference_as_percent_of_the_mean_size": 0.0, "mean_absolute_difference_in_changes_between_members_as_percent_of_their_mean_size": 6.9}, "PBEsol against r²SCAN": {"on_each_member's_sign": {"agree": 3, "disagree": 0}, "on_each_pair's_order": {"agree": 2, "disagree": 0, "too_close_to_tell": 1}, "mean_difference": 0.0267, "mean_absolute_difference_as_percent_of_the_mean_size": 0.0, "mean_absolute_difference_in_changes_between_members_as_percent_of_their_mean_size": 10.3}}}, {"quantity": "shift from the substrate's own line, of a surface atom that the species has changed, in eV", "methods_and_checks": ["Plane-wave PAW DFT in VASP 6.6.1, as the difference of total energies with and without a core hole, corrected on a surface for the hole's periodic images. Each functional takes the same structure, which r²SCAN+rVV10 in our DFT code relaxed, mostly from a learned potential's proposal. Each element's binding energies are tied to one measured line, so the functionals' agreement on their size shows little, and it's their changes between members that test them. The runs have a frozen core, and on our test molecules r²SCAN's 2p shifts of Al, Si, P and S were on average 6 to 7% larger than all-electron PySCF's, by up to 0.6 eV, and some metals' were off by as large a share or more. A small shift whose initial- and final-state parts nearly cancel can be off by a larger one. A member with unlike atoms of an element gives the sort that its note names. Unless the quantity names an element, that atom can be of another element from one member to the next, as the one that binds comes first. Outside metals each face has its own zero, its vacuum level, so a change of binding energy between faces includes that of their potentials, and spectra wouldn't show it as it stands. Members can differ in their site and coverage, and their own records have the known errors."], "members": [{"member": "AlMe3", "note": "2p3/2 of surface Al bonded to F and 3 O, and to C of the species; its own record has a doubt; its sort is unchecked against measurements", "r²SCAN": -0.06, "HSE06": -0.09, "PBEsol": -0.09}, {"member": "GaMe3", "note": "1s of surface O bonded to 3 Al, and to Ga of the species; its sort is unchecked against measurements", "r²SCAN": 0.9, "HSE06": 0.92, "PBEsol": 0.86}, {"member": "InMe3", "note": "2p3/2 of surface Al bonded to 2 F and 2 O, and to C of the species; its sort is unchecked against measurements", "r²SCAN": -0.15, "HSE06": -0.18, "PBEsol": -0.18}], "agreement": {"margin": 0.1, "all methods": {"on_each_member's_sign": {"agree": 2, "disagree": 0, "too_close_to_tell": 1}, "on_each_pair's_order": {"agree": 2, "disagree": 0, "too_close_to_tell": 1}}, "HSE06 against r²SCAN": {"on_each_member's_sign": {"agree": 2, "disagree": 0, "too_close_to_tell": 1}, "on_each_pair's_order": {"agree": 2, "disagree": 0, "too_close_to_tell": 1}, "mean_difference": -0.0133, "mean_absolute_difference_as_percent_of_the_mean_size": 7.2, "mean_absolute_difference_in_changes_between_members_as_percent_of_their_mean_size": 4.8}, "PBEsol against r²SCAN": {"on_each_member's_sign": {"agree": 2, "disagree": 0, "too_close_to_tell": 1}, "on_each_pair's_order": {"agree": 2, "disagree": 0, "too_close_to_tell": 1}, "mean_difference": -0.0333, "mean_absolute_difference_as_percent_of_the_mean_size": 9.0, "mean_absolute_difference_in_changes_between_members_as_percent_of_their_mean_size": 1.0}}}]}